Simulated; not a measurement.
{"formula": "CsU2O4F5", "space_group": "Cmcm", "property": "spin–orbit splittings at the band edges", "method": {"name": "r²SCAN with spin–orbit coupling", "program": "dft", "known_error": "In our tests on 11 semiconductors with no atom heavier than tellurium, r²SCAN's split-off energies were typically 5% under the measured ones (in Carrier and Wei, arXiv:cond-mat/0403409), while its gaps are usually too narrow, and its spin splittings have had only one test against measurement (Sakano et al., arXiv:1205.3005)."}, "notes": ["The bands, and so the gap, were made self-consistent with spin–orbit coupling, with no atom moved.", "The crystal has an inversion, which with time reversal keeps every level twofold, so no band's spins are split.", "Coordinates of k are in the reciprocal axes of the conventional cell.", "The remaining notes are on the crystal's structure and ground state.", "Where empty 5f levels set the gap, that in r²SCAN can be far narrower than a hybrid functional's, and we haven't tested it against measurement.", "With spin–orbit coupling a gap in r²SCAN is usually too narrow, so it needn't be nearer the real one than the gap without."], "caution": "The crystal's structure or ground state is in some doubt; see the notes after the results.", "values": {"r²SCAN_gap_without_the_coupling_eV": 2.8, "r²SCAN_gap_with_the_coupling_eV": 2.19, "valence_top_at": "Γ", "conduction_bottom_at": "near k = (0, 0.92, 0)", "valence_spin_splitting_meV": 0, "valence_spin_splitting_coefficient_α_eV_Å": 0, "conduction_spin_splitting_meV": 0, "conduction_spin_splitting_coefficient_α_eV_Å": 0}, "structure": {"cell": {"a": 12.151, "b": 12.198, "c": 12.395}, "sites": [["Cs", "8e", 0.2272, 0, 0], ["U", "8f", 0, 0.2786, 0.0707], ["U", "8g", 0.1788, 0.7235, 0.25], ["O", "8f", 0, 0.135, 0.0423], ["O", "8f", 0, 0.4214, 0.0965], ["O", "8g", 0.1337, 0.8617, 0.25], ["O", "8g", 0.228, 0.5859, 0.25], ["F", "4c", 0, 0.2361, 0.25], ["F", "4c", 0, 0.6672, 0.25], ["F", "16h", 0.1187, 0.3033, 0.5726], ["F", "16h", 0.1812, 0.2722, 0.133]], "relaxed_in": "r²SCAN", "starting_structure": "a measured one from the Crystallography Open Database"}, "ground_state": {"method": "r²SCAN", "program": "dft", "energy_above_hull_meV_per_atom": 0, "magnetic_order": "none"}, "notes_on_the_results": {"notes": ["Without the coupling, the conduction edge at the zone-boundary point k = (0, 1, 0) has three levels within 51 meV. With it, the second pair of levels there lies 202 meV higher than the first, and the third 226 meV higher. The closest fit to one threefold level has a split-off energy of 210 meV. That doesn't count as a value, since they may be unrelated f levels of U.", "Without the coupling, the valence edge isn't a threefold level that lies clear of the other bands, so it gets no split-off energy.", "The remaining notes are on the crystal's structure and ground state.", "The ground state's band edges weren't searched for again with spin–orbit coupling, so its gap with that may be too wide."]}, "run_times": {"this_property": ["r²SCAN+SOC single point with band energies (48 atoms, 16 k-points, with a search for the band edges over many further k-points): 77 s on 16 vCPUs (AMD EPYC)."]}}